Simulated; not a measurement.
{"formula": "YAu9Zn3", "space_group": "C2/m", "property": "optical response and colour of a metal", "method": {"name": "r²SCAN", "program": "dft", "known_error": "In our tests on 21 metals, its reflectance near 633 nm missed the measured one by 4 percentage points in the median, but by 19 to 28 in copper, TiN and AuAl₂, and in an earlier test by 38 in VN."}, "notes": ["The spectrum is that of independent particles, without local fields or spin–orbit coupling. The free electrons' damping isn't calculated, but taken as 0.1 eV. The transitions between bands are smeared by 0.1 eV, and their lifetimes, which would smooth peaks and dips, are left out.", "A reflectance is a flat surface's at normal incidence, and the colour is that of its mirror reflection in daylight. They and ε are means over polarisations. The film is free-standing and has that mean ε, and the sunlight is AM1.5G. The sphere is far smaller than the wavelength, and a value for a range is a mean over photon energy.", "r²SCAN puts the filled d bands of Au too high, so any transitions from them begin too low, in a true metal by some tenths of an eV.", "The lowest plasmon is taken as the first energy at which ε₁ rises through zero with an ε₂ under 2, or under 5 if that zero is sharp."], "values": {"unscreened_plasma_energy_of_free_electrons_eV": 5.34, "least_unscreened_plasma_energy_over_polarisations_eV": 5.05, "polarisation_of_plasmon_and_onset": "none, as they are those of the mean ε", "lowest_plasmon_eV": null, "interband_onset_eV": null, "reflectance_percent": {"450 nm": 57, "550 nm": 68, "633 nm": 75, "650 nm": 75}, "permittivity_at_633_nm": {"ε1": -16, "ε2": 14}, "interband_ε2": {"0.5 eV": 116, "0.75 eV": 74, "1 eV": 47, "1.25 eV": 33, "1.5 eV": 24, "2 eV": 12, "3 eV": 7.5, "5 eV": 5.1}, "plasmonic_quality_−ε1/ε2_at_633_nm": 1.2, "colour_CIELAB": {"L*": 87, "a*": 1, "b*": 10, "C*": 10}, "sunlight_absorbed_by_an_opaque_piece_percent": 27, "daylight_through_a_10_nm_film_percent": 32, "width_of_hyperbolic_range_eV": 0.0, "absorption_of_a_small_sphere_in_water_um2_per_um3": {"400 to 700 nm": 24, "700 to 1350 nm": 3.0}, "mean_interband_ε2_from_800_to_2500_nm": 54}, "structure": {"cell": {"a": 5.302, "b": 13.197, "c": 6.975, "beta": 108.96}, "sites": [["Y", "2a", 0, 0, 0], ["Au", "2c", 0, 0, 0.5], ["Au", "8j", 0.0789, 0.3923, 0.2112], ["Au", "8j", 0.1386, 0.1757, 0.3272], ["Zn", "2d", 0, 0.5, 0.5], ["Zn", "4e", 0.25, 0.25, 0]], "relaxed_in": "r²SCAN", "starting_structure": "a calculated one from the Alexandria database"}, "ground_state": {"method": "r²SCAN", "program": "dft", "energy_above_hull_meV_per_atom": 13, "magnetic_order": "none"}, "notes_on_the_results": {"notes": ["The free electrons' plasma energy is 5.34 eV (5.5 along b, 5.4 at 33° from c and 5.1 at 52° from a). The mean ε₁ first rises through zero at 6.83 eV, but with an ε₂ of 3.1 that is too damped to count as a plasmon. With such a loss a zero counts only if its width is under a fifth of its energy, and this one's width is 5.09 eV. The mean ε has no plasmon up to 22 eV.", "The mean ε₂ of the transitions between bands is already over 1 at 0.3 eV, the lowest energy that is looked at, so no onset is given.", "At 633 nm, depending on the polarisation, the reflectance runs from 71 to 77%, a contrast of 6 points.", "The absorption of a small sphere of it in water has no strong, clear peak between 0.5 and 5 eV, but rises to 96 μm² per μm³ by 5 eV. The sphere's plasmon needs ε₁ near −3.5 and a small ε₂.", "From 3.54 eV to 3.86 eV, ε₁ is negative for one polarisation and positive for another, and that is the widest of several such stretches. But to count as hyperbolic it has to be larger in size than ε₂ in both, and no such range is 0.05 eV wide. Within that stretch it comes nearest at 3.68 eV, where ε is −2.7 + 7.8i along a and 0.52 + 8.1i perpendicular to the ab plane."]}, "run_times": {"this_property": ["r²SCAN single point with independent-particle optics (13 atoms, 324 k-points, 184 bands, k·p interpolation between the k-points): 1.7 min on 16 vCPUs (Intel Xeon)."]}}